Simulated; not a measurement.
{"formula": "C4H2Cl2N4O2", "space_group": "C2/c", "property": "point defect", "of": {"defect": "Cl vacancy", "site": ["Cl", "8f", 0.1593, 0.238, 0.3646]}, "method": {"name": "HSE06 supercell at one k-point, with the atoms held where r²SCAN+rVV10 left them after a search in PBEsol, and corrected for its size", "program": "VASP 6.6.1, with our DFT code for the band gap and the permittivities, and pydefect 0.10.1 for the correction", "known_error": "Seven anion vacancies' levels were 0.5 eV from measured ones on average."}, "notes": ["The remaining notes are on the crystal's structure and ground state.", "In a crystal of molecules, the gap in r²SCAN+rVV10 was typically 35 to 45% narrower than by G₀W₀ in our tests."], "caution": "Some of these results are doubtful; see the notes after them.", "structure": {"cell": {"a": 17.511, "b": 6.495, "c": 13.884, "beta": 115.71}, "sites": [["C", "8f", 0.1128, 0.4314, 0.1173], ["C", "8f", 0.1426, 0.3839, 0.6735], ["C", "8f", 0.1639, 0.3381, 0.0718], ["C", "8f", 0.2523, 0.3869, 0.6317], ["H", "8f", 0.0979, 0.0745, 0.0115], ["H", "8f", 0.1874, 0.1211, 0.9858], ["O", "8f", 0.0212, 0.4501, 0.3926], ["O", "8f", 0.022, 0.1569, 0.0758], ["N", "8f", 0.0335, 0.3415, 0.1002], ["N", "8f", 0.148, 0.1618, 0.0195], ["N", "8f", 0.2132, 0.2932, 0.6827], ["N", "8f", 0.2334, 0.4405, 0.0784], ["Cl", "8f", 0.0934, 0.2628, 0.7404], ["Cl", "8f", 0.1593, 0.238, 0.3646]], "relaxed_in": "r²SCAN+rVV10", "starting_structure": "a measured one from the Crystallography Open Database"}, "values": {"host_band_gap_eV": 3.5, "stable_charges": [1, 0], "further_charges_may_be_stable": true, "transition_levels": [{"charges": "+1/0", "above_valence_band_eV": 0.57, "below_conduction_band_eV": 2.93}]}, "ground_state": {"method": "r²SCAN+rVV10", "program": "our DFT code", "energy_above_hull_meV_per_atom": 369, "magnetic_order": "none"}, "notes_on_the_results": {"notes": ["Charges from +3 to −1 were calculated, in a supercell of 112 atoms whose images lie 9.3 Å apart. There, at one mean-value k-point, away from Γ, VASP relaxed nine defect structures with PBEsol, and then, with r²SCAN+rVV10, the best at each charge that the defect held. A relaxation stops, often at its first step in the second functional, once it is predicted to gain under 4 meV more in the first or 8 meV in the second, and that gain is counted. One that runs out of steps may have up to 50 meV left. The size correction (after Kumagai and Oba) uses a static permittivity of 2.9 to 4.5 by axis. Of two sites it is on the one that is lowest at a charge of +1, by 0.03 eV in PBEsol. Its other charges were started only there, and on another site its levels may differ.", "VASP then ran HSE06 on three of the defect's structures and on the perfect cell, with the atoms held. Those are the states that were stable in r²SCAN or might become so, and the hybrid hasn't tested any other charge. The valence-band top is the perfect cell's highest level, moved by r²SCAN's step from its k-point to the true top, and the gap of 3.5 eV is HSE06's by our DFT code.", "As the Fermi level rises through the gap, the defect's charge seems to go from +1 to 0. (+1/0) lies 0.57 eV above the valence-band top and 2.93 eV below the conduction-band bottom. No negative state was found to be stable in the gap (though the crossing (0/−1) lies only 0.46 eV inside the conduction band).", "Counting from the valence-band top, the study from r²SCAN+rVV10's energies, in the same gap, has (+1/0) at 0.51 eV.", "At a charge of +1, its nearest C (at first 1.73 Å away) moves about 0.35 Å outwards. At a charge of 0, with one unpaired electron and 69% of the atoms' spin on one C, its nearest C (at first 1.73 Å away) moves by under 0.05 Å on average.", "At a charge of −1, HSE06 leaves a force of 0.8 eV/Å, net of any in the perfect cell, on an atom of a localised state that misses being stable by 0.46 eV, so that state might gain up to some tenths of an eV by relaxing.", "The study in r²SCAN has these doubts, which the hybrid hasn't tested. A separate search, for the crystal's doping limits, found this defect lower, with a formation energy at the valence-band top of 5.76 eV at a charge of −1, though perhaps on another site. So a stable charge or a level may be missing or wrong here.", "HSE06 often makes so wide a gap too narrow, by a few tenths of an eV or, in the widest, by over 2 eV, so levels may lie further from one edge or both than is given, and one just inside the true gap may be missed.", "The remaining notes are on the crystal's structure and ground state.", "Its volume ends 7% smaller than in the measured structure from which it began. The calculation leaves out thermal and zero-point expansion."]}, "run_times": {"this_property": ["Our DFT code, r²SCAN single point, 2 runs (56 atoms): 17 s (24 k-points) and 31 s (72 k-points) on 16 vCPUs (Intel Xeon).", "Our DFT code, r²SCAN single point with band energies, 4 runs (56 atoms): from 8 s (24 k-points, bands at 10 k-points) to 28 s (24 k-points, bands at 52 k-points) on 16 vCPUs, summing to 70 s.", "Our DFT code, HSE06 single point with band energies (56 atoms, 16 k-points, bands at 2 k-points): 7.0 min on 32 vCPUs (AMD EPYC).", "Our DFT code, r²SCAN DFPT Γ-point phonons, permittivity and Born charges with their ground state (56 atoms, 24 k-points, further k-points of its own for the field's response): 4.6 min on 16 vCPUs (Intel Xeon).", "pydefect, finite-size charge corrections, 10 runs: 1 to 5 s each on 4 vCPUs, summing to 25 s.", "Its runs, timed or not, include those on the perfect crystal, and the semilocal search for the defect's structures."]}}